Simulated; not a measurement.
{"formula": "Rb4Ge(P2S6)2", "space_group": "C2/c", "property": "relaxed structure and ground state", "method": {"name": "BLYP", "program": "dft", "in_general": "The crystal is relaxed with density functional theory in a plane-wave PAW code, using BLYP, a GGA functional, with spin. DFT starts from a learned potential's guess (PET-MAD or PET-OMat) where that lies near the starting structure, and from the starting structure too where the guess goes far. A few collinear magnetic orders are tried wherever a moment survives, and the relaxation keeps the starting symmetry unless such an order lowers it. All this is at 0 K, for perfectly ordered crystals, without zero-point energy, spin–orbit coupling, a Hubbard U or long-range dispersion forces."}, "structure": {"cell": {"a": 13.627, "b": 8.711, "c": 25.026, "beta": 102.77}, "sites": [["Rb", "8f", 0.1071, 0.0677, 0.1767], ["Rb", "8f", 0.1905, 0.4847, 0.5442], ["Ge", "4e", 0, 0.5307, 0.25], ["P", "8f", 0.0987, 0.3059, 0.8727], ["P", "8f", 0.1399, 0.4327, 0.3816], ["S", "8f", 0.039, 0.3174, 0.4132], ["S", "8f", 0.0504, 0.3327, 0.6832], ["S", "8f", 0.0737, 0.2259, 0.9432], ["S", "8f", 0.1312, 0.379, 0.293], ["S", "8f", 0.1932, 0.1905, 0.8358], ["S", "8f", 0.2149, 0.0908, 0.5805]], "relaxed_in": "BLYP", "starting_structure": "a measured one from the Crystallography Open Database", "before_relaxation": {"space_group": "C2/c", "cell": {"a": 12.322, "b": 8.046, "c": 23.574, "beta": 100.62}, "sites": [["Rb", "8f", 0.0935, 0.0725, 0.1861], ["Rb", "8f", 0.1882, 0.4802, 0.5482], ["Ge", "4e", 0, 0.5259, 0.25], ["P", "8f", 0.0905, 0.2996, 0.8719], ["P", "8f", 0.146, 0.4361, 0.3837], ["S", "8f", 0.0431, 0.303, 0.4194], ["S", "8f", 0.0674, 0.343, 0.6817], ["S", "8f", 0.0683, 0.2154, 0.9465], ["S", "8f", 0.1393, 0.3682, 0.2941], ["S", "8f", 0.1826, 0.1726, 0.8266], ["S", "8f", 0.1983, 0.0642, 0.5784]]}}, "values": {"volume_Å3_per_atom": 34.49, "density_g_per_cm3": 2.12, "formation_energy_eV_per_atom": -0.69, "band_gap_eV": 2.03, "least_direct_gap_eV": 2.05, "magnetic_order": "none"}, "measured": ["Measured at an unlisted temperature: a = 12.322 Å, b = 8.046 Å, c = 23.574 Å and β = 100.62° (Morris et al., Journal of the American Chemical Society, 2012; COD 4119039). The relaxed volume is 26.1% larger. In the measured cell, the relaxed fractional coordinates put the farthest atom 0.30 Å from its measured place. One P atom's nearest P in the measured crystal lies at 2.24 Å, and in the relaxed one those two lie 2.34 Å apart. One Ge atom's 4 nearest S in the measured crystal lie at a mean of 2.22 Å, and in the relaxed one the same atoms lie at a mean of 2.28 Å. Either the calculation or the measurement may be at fault, since published coordinates are often much less sure than the cell."], "notes_on_the_results": {"notes": ["Relaxed Rb₄Ge(P₂S₆)₂: space group C2/c, 42 atoms in the primitive cell, 34.49 Å³ per atom, 2.12 g/cm³", "Neighbours: Rb1 has 6 S at 3.38 to 3.94 Å [1 more S at 4.28 Å]. Rb2 has 7 S at 3.55 to 3.92 Å [1 more S at 4.32 Å]. Ge has 4 S (2 at 2.28 and 2 at 2.29 Å) [GeS₄ tetrahedron, angles 107 to 117°]. P1 and P2 have 3 S at 1.99 to 2.24 Å and 1 P at 2.34 Å. S1 and S6 have 1 P at 2.00 to 2.01 Å and 3 Rb at 3.38 to 3.92 Å. S2 has 1 P at 2.21 Å, 1 Ge at 2.28 Å (P–S–Ge 98°) and 1 Rb at 3.58 Å. S3 and S5 have 1 P at 1.99 to 2.01 Å and 2 Rb at 3.51 to 3.79 Å. S4 has 1 P at 2.24 Å, 1 Ge at 2.29 Å (P–S–Ge 102°) and 2 Rb at 3.85 and 3.94 Å. The shortest Rb–P distance is 4.00 Å.", "Formation energy: −0.690 eV per atom, from bcc Rb (space group Im-3m), Ge (space group Fd-3m), black P (space group Cmce; measured enthalpies usually start from red P or else from white P, which lies higher) and orthorhombic S₈ (space group Fddd).", "Magnetism: no moments survive from a start with parallel spins.", "Band gap (BLYP): 2.03 eV, indirect, from the zone-boundary point k = (0.5, 0.5, −0.5) to Γ. The least direct gap is 2.05 eV, at Γ. Here k is in the reciprocal axes of the conventional cell."]}, "run_times": {"this_calculation": ["The learned potential PET-MAD, first guess at the structure, which DFT may not use (42 atoms): 11 s on 4 vCPUs (Intel Xeon).", "BLYP single point, 2 runs (42 atoms): 14 s (9 k-points, spin-polarised) and 21 s (36 k-points) on 16 vCPUs (AMD EPYC).", "BLYP relaxation, 2 runs (42 atoms, 9 k-points): 14 s (2 steps) and 19 s (13 steps) on 16 vCPUs (AMD EPYC).", "BLYP single point with band energies, 3 runs (42 atoms, 9 k-points): from 20 s (bands at 37 k-points) to 39 s (bands at 36 k-points) on 16 vCPUs (AMD EPYC), summing to 80 s.", "Together these used 40 vCPU-minutes."]}}